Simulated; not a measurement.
{"material": "amorphous Ge₁₁Te₇₁Se₁₈", "nominal_atomic_percent": {"Ge": 11.0, "Se": 18.0, "Te": 71.0}, "how_its_cells_were_made": "A learned potential (a NEP) cooled 6 melts of about 100 atoms (starting temperature 1200 K) at 0.7 K/ps, under 0.3 GPa, and another, PET-MAD, annealed them. VASP, in r²SCAN+rVV10 without spin, then relaxed each glass's atoms and volume at 0 K. The melts were cooled under a load, which was chosen to bring six trial glasses near their measured densities. So fast a quench leaves more disorder than a real glass has, and the composition may really crystallise or unmix.", "cells": 6, "density": {"method": "The volume that VASP's r²SCAN+rVV10 gave after the learned potential's quench.", "known_error": "It was about 4% under the measured density in 32 chalcogenide glasses and films.", "g_per_cm3": 5.35}, "thermal_conductivity": {"method": "Calculated by the harmonic theory of Allen and Feldman, in r²SCAN+rVV10 without spin, by our plane-wave PAW DFT code. That relaxed each cell's atoms again at its volume, to 0.003 eV/Å, and found its force constants by perturbation theory, at 300 eV and Γ. They were interpolated to 4×4×4 wavevectors, with the long-ranged forces of the Born charges. Those forces are left out in cells 2, 3, 4 and 5, where the filled and empty levels at that k-point, which may be a defect's, lie within 0.5 eV, and the levels there are smeared by 0.05 eV. A mode's diffusivity sums its couplings to the others by the heat flux, and we gave that sum's delta function a Gaussian's standard deviation of 0.27 to 0.28 meV, which is four spacings of the lower half of the modes. The modes have Bose–Einstein statistics, and the structure is frozen at every temperature. Anharmonicity, the long free paths of sound waves, any electrons' heat and a film's interfaces are left out.", "known_error": "It usually reads low, and it failed its check on changes. For about 35 chalcogenide glasses and films at room temperature, it gave a median of about 0.75 of the measured value, and 0.6 to 1.15 for eight in ten. Most bulk selenides read about 0.7, as did Ge₂Sb₂Te₅, the best-measured film, while one laboratory's films and two Te-rich glasses mostly read high. It followed the changes among bulk Ge–Ga–Se glasses, but among like tellurides it did worse than assuming none. Other temperatures are unchecked, and many such glasses soften or crystallise below 600 K.", "numerical_tests": "In tests on about ten chalcogenide cells, another k-point moved the value at 300 K by up to 4%, and the recommended 500 eV by about 1% at most. Leaving out the Born charges' forces lowered it by 2 to 6%. VASP's force constants, with our own sum, gave 7% more in one cell. Twice the atoms moved GeSe₂'s by −1 ± 3%.", "cautions": ["Some of these results are doubtful; see the notes after them."], "at_300_k_w_per_m_k": 0.128, "its_standard_error_over_the_cells": 0.002, "by_cell_at_300_k_w_per_m_k": {"1": 0.136, "2": 0.124, "3": 0.125, "4": 0.133, "5": 0.126, "6": 0.124}, "thermal_diffusivity_at_300_k_mm2_per_s": 0.111, "by_temperature_w_per_m_k": {"100 K": 0.121, "150 K": 0.125, "200 K": 0.127, "250 K": 0.127, "300 K": 0.128, "400 K": 0.128, "500 K": 0.128, "600 K": 0.129}, "notes_on_the_results": {"cautions": ["In cell 1, some interpolated modes away from Γ are imaginary, and are left out."]}}, "minimum_thermal_conductivity": {"method": "Cahill and Pohl's formula, for comparison, with the speeds of sound from Voigt's averages of VASP's r²SCAN+rVV10 elastic constants. For those a learned potential proposed how the ions follow a strain.", "known_error": "It reads high. For about 35 chalcogenides, the value at 300 K was a median 1.3 times the measured one, and 1.1 to 2.1 for eight in ten. Such cells' Young's moduli average about 14% under the measured ones, so the speeds are probably a little low.", "longitudinal_and_transverse_speeds_km_per_s": [2.16, 1.18], "at_300_k_w_per_m_k": 0.23, "at_high_temperature_w_per_m_k": 0.24}, "thermodynamics": {"method": "Our harmonic sums over the same r²SCAN+rVV10 modes of our DFT code, at constant volume.", "known_error": "They weren't checked against measurements. They leave out anharmonicity, expansion, the glass transition and the configurational entropy.", "heat_capacity_j_per_g_k": {"100 K": 0.178, "150 K": 0.199, "200 K": 0.207, "250 K": 0.212, "300 K": 0.215, "400 K": 0.217, "500 K": 0.219, "600 K": 0.219}, "vibrational_entropy_at_300_k_j_per_k_and_mole_of_atoms": 48.8, "zero_point_energy_mev_per_atom": 19.4}, "vibrations": {"method": "Our sums over the same harmonic r²SCAN+rVV10 modes and Allen–Feldman diffusivities of our DFT code, with the cells pooled. A participation ratio is 1 where all atoms share a mode's energy equally.", "known_error": "They weren't checked against measurements. In four cells of various glasses, VASP's wavenumbers agreed within about 5 cm⁻¹ (root mean square). So small a cell describes the lowest band poorly, and overstates a localised mode's participation ratio.", "columns": ["per cent of the modes", "their mean diffusivity in mm²/s", "per cent of the conductivity at 300 K", "their mean participation ratio at Γ", "per cent of the infrared intensity at Γ, by the Born charges of cells 1 and 6"], "by_wavenumber_per_cm": {"0 to 20": [4.1, 0.415, 15.9, 0.41, 1.5], "20 to 40": [13.2, 0.246, 30.0, 0.47, 5.9], "40 to 60": [15.4, 0.169, 23.9, 0.46, 7.4], "60 to 80": [15.4, 0.118, 16.7, 0.43, 12.1], "80 to 100": [11.1, 0.068, 6.8, 0.31, 12.5], "100 to 120": [5.9, 0.033, 1.7, 0.18, 10.9], "120 to 140": [5.1, 0.028, 1.3, 0.12, 8.8], "140 to 160": [8.5, 0.028, 2.1, 0.17, 7.1], "160 to 180": [8.1, 0.018, 1.3, 0.12, 4.2], "180 to 200": [2.0, 0.004, 0.1, 0.04, 4.5], "200 to 220": [2.5, 0.003, 0.1, 0.04, 2.4], "220 to 240": [2.1, 0.004, 0.1, 0.04, 3.6], "240 to 260": [2.8, 0.004, 0.1, 0.05, 9.4], "260 to 280": [1.8, 0.002, 0.0, 0.06, 4.0], "280 to 300": [1.7, 0.003, 0.0, 0.05, 5.0], "300 to 320": [0.3, 0.001, 0.0, 0.03, 0.7]}}, "run_times": ["r²SCAN+rVV10 relaxation, perturbation theory with a field and Allen–Feldman sums in our DFT code, 2 runs (100 atoms): 3,229 to 3,253 s each on 16 vCPUs (AMD EPYC).", "r²SCAN+rVV10 relaxation, perturbation theory and Allen–Feldman sums in our DFT code, 4 runs (100 atoms): 2,981 to 3,188 s each on 16 vCPUs (AMD EPYC)."]}